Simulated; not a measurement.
{"formula": "Pd2RhSb", "space_group": "P4/mmm", "property": "optical response and colour of a metal", "method": {"name": "r²SCAN", "program": "dft", "known_error": "In our tests on 21 metals, its reflectance near 633 nm missed the measured one by 4 percentage points in the median, but by 19 to 28 in copper, TiN and AuAl₂, and in an earlier test by 38 in VN."}, "notes": ["The spectrum is that of independent particles, without local fields or spin–orbit coupling. The free electrons' damping isn't calculated, but taken as 0.1 eV. The transitions between bands are smeared by 0.1 eV, and their lifetimes, which would smooth peaks and dips, are left out.", "A reflectance is a flat surface's at normal incidence, and the colour is that of its mirror reflection in daylight. They and ε are means over polarisations. The film is free-standing and has that mean ε, and the sunlight is AM1.5G. The sphere is far smaller than the wavelength, and a value for a range is a mean over photon energy. The dip is the lowest clear local minimum from 390 to 750 nm, and its place is only rough.", "The lowest plasmon is taken as the first energy at which ε₁ rises through zero with an ε₂ under 2, or under 5 if that zero is sharp. The strongest peak of energy loss can lie far higher. Over 8 eV ε₁ often grazes zero, so the plasmon can be many eV wide, and another zero could have counted. Its energy hasn't been tested against measurement."], "values": {"unscreened_plasma_energy_of_free_electrons_eV": 2.56, "least_unscreened_plasma_energy_over_polarisations_eV": 2.39, "polarisation_of_plasmon_and_onset": "none, as they are those of the mean ε", "lowest_plasmon_eV": 14.31, "interband_onset_eV": null, "reflectance_percent": {"450 nm": 64, "550 nm": 61, "633 nm": 61, "650 nm": 61}, "permittivity_at_633_nm": {"ε1": 1.4, "ε2": 31}, "dip_in_reflectance": {"wavelength_nm": 560, "reflectance_percent": 60}, "interband_ε2": {"0.5 eV": 43, "0.75 eV": 40, "1 eV": 57, "1.25 eV": 46, "1.5 eV": 39, "2 eV": 31, "3 eV": 16, "5 eV": 7.9}, "colour_CIELAB": {"L*": 82, "a*": 0, "b*": -2, "C*": 2}, "sunlight_absorbed_by_an_opaque_piece_percent": 38, "daylight_through_a_10_nm_film_percent": 14, "width_of_hyperbolic_range_eV": 0.0, "absorption_of_a_small_sphere_in_water_um2_per_um3": {"400 to 700 nm": 11, "700 to 1350 nm": 2.9}, "mean_interband_ε2_from_800_to_2500_nm": 45}, "structure": {"cell": {"a": 3.925, "c": 4.105}, "sites": [["Pd", "2e", 0, 0.5, 0.5], ["Rh", "1a", 0, 0, 0], ["Sb", "1c", 0.5, 0.5, 0]], "relaxed_in": "r²SCAN", "starting_structure": "a calculated one from the Alexandria database"}, "ground_state": {"method": "r²SCAN", "program": "dft", "energy_above_hull_meV_per_atom": 75, "magnetic_order": "none"}, "notes_on_the_results": {"notes": ["The free electrons' plasma energy is 2.56 eV (2.6 across c and 2.4 along c). The mean ε₁ first rises through zero at 0.29 eV, but with an ε₂ of 72 that is too damped to count as a plasmon. The lowest zero that is sharp, or has little loss, is the plasmon at 14.31 eV.", "Up to 8 eV, the mean ε₂ of the transitions between bands has a local peak of 56 at 1.0 eV. It is already over 1 at 0.3 eV, the lowest energy that is looked at, so no onset is given. A clear window, in which it stays under 1 just above the plasmon, is looked for only where the plasmon lies under 5 eV.", "At 633 nm, by axis, ε is −3.8 + 30i across c and 12 + 34i along c. Depending on the polarisation, it reflects 62% across c and 58% along c, a contrast of 4 points.", "The absorption of a small sphere of it in water has no strong, clear peak between 0.5 and 5 eV, but rises to 62 μm² per μm³ by 5 eV. The sphere's plasmon needs ε₁ near −3.5 and a small ε₂.", "From 1.24 eV to 2.35 eV, ε₁ is negative for one polarisation and positive for another, and that is the widest of several such stretches. But to count as hyperbolic it has to be larger in size than ε₂ in both, and no such range is 0.05 eV wide. Within that stretch it comes nearest at 2.12 eV, where ε is −5.1 + 26i across c and 11 + 33i along c."]}, "run_times": {"this_property": ["r²SCAN single point with independent-particle optics (4 atoms, 896 k-points, 448-point k-mesh for the optics, 71 bands, k·p interpolation between the k-points): 42 s on 4 vCPUs (AMD EPYC)."]}}